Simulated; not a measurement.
{"formula": "C16H8BrClF3NO", "space_group": "P-1", "property": "electric field gradients and quadrupole couplings", "method": {"name": "r²SCAN+rVV10", "program": "dft", "known_error": "In our tests on 74 crystals, 83 quadrupole couplings of various elements lay typically 10% from the measured ones, and within 25% four times in five, though small ones can be far off."}, "notes": ["The gradients are for atoms at rest. Vzz is the tensor's principal value of largest size. A coupling is the size of eQVzz/h, for the isotope's tabulated quadrupole moment Q (Stone, IAEA, INDC(NDS)-0833, 2021). A site's number counts its element's sites in the structure's order.", "Our tests had no ²H, and no ¹⁴N in a molecule. Where water or a CH₃, NH₃ or NH₄ group turns, a measured coupling is an average, and can be far smaller.", "The remaining notes are on the crystal's structure and ground state.", "In a crystal of molecules, the gap in r²SCAN+rVV10 was typically 35 to 45% narrower than by G₀W₀ in our tests."], "caution": "Some of these results are doubtful; see the notes after them.", "structure": {"cell": {"a": 7.334, "b": 8.713, "c": 11.655, "alpha": 80.77, "beta": 82.05, "gamma": 72.93}, "sites": [["C", "2i", 0.0326, 0.119, 0.2229], ["C", "2i", 0.0685, 0.7252, 0.8336], ["C", "2i", 0.0787, 0.9838, 0.1627], ["C", "2i", 0.0819, 0.1005, 0.337], ["C", "2i", 0.1633, 0.8313, 0.2172], ["C", "2i", 0.1685, 0.9477, 0.3913], ["C", "2i", 0.2021, 0.465, 0.8502], ["C", "2i", 0.205, 0.8133, 0.3324], ["C", "2i", 0.208, 0.5279, 0.9499], ["C", "2i", 0.2615, 0.3079, 0.8102], ["C", "2i", 0.2666, 0.2956, 0.6912], ["C", "2i", 0.2777, 0.647, 0.3952], ["C", "2i", 0.314, 0.1656, 0.8882], ["C", "2i", 0.3269, 0.146, 0.6508], ["C", "2i", 0.3739, 0.0156, 0.8484], ["C", "2i", 0.3815, 0.0072, 0.7298], ["H", "2i", 0.0442, 0.9992, 0.0737], ["H", "2i", 0.0508, 0.2053, 0.383], ["H", "2i", 0.1943, 0.7272, 0.1705], ["H", "2i", 0.2062, 0.9322, 0.4798], ["H", "2i", 0.2255, 0.4039, 0.6299], ["H", "2i", 0.3045, 0.1715, 0.9809], ["H", "2i", 0.3341, 0.1375, 0.5585], ["H", "2i", 0.4105, 0.9058, 0.9091], ["O", "2i", 0.1134, 0.5951, 0.7747], ["N", "2i", 0.1243, 0.6906, 0.9388], ["Br", "2i", 0.3148, 0.4209, 0.0872], ["Cl", "2i", 0.4583, 0.8195, 0.6793], ["F", "2i", 0.1332, 0.577, 0.4321], ["F", "2i", 0.3603, 0.6469, 0.4912], ["F", "2i", 0.4056, 0.5459, 0.3274]], "relaxed_in": "r²SCAN+rVV10", "starting_structure": "a measured one from the Crystallography Open Database"}, "values": {"sites": {"C1": {"Vzz_1e21_V_per_m2": 2.33, "asymmetry": 0.72}, "C2": {"Vzz_1e21_V_per_m2": -2.89, "asymmetry": 0.68}, "C3": {"Vzz_1e21_V_per_m2": 3.0, "asymmetry": 0.18}, "C4": {"Vzz_1e21_V_per_m2": 2.8, "asymmetry": 0.13}, "C5": {"Vzz_1e21_V_per_m2": 3.2, "asymmetry": 0.16}, "C6": {"Vzz_1e21_V_per_m2": 3.03, "asymmetry": 0.13}, "C7": {"Vzz_1e21_V_per_m2": 3.39, "asymmetry": 0.64}, "C8": {"Vzz_1e21_V_per_m2": -1.93, "asymmetry": 0.81}, "C9": {"Vzz_1e21_V_per_m2": 2.08, "asymmetry": 0.23}, "C10": {"Vzz_1e21_V_per_m2": 2.04, "asymmetry": 0.8}, "C11": {"Vzz_1e21_V_per_m2": 2.9, "asymmetry": 0.15}, "C12": {"Vzz_1e21_V_per_m2": -4.15, "asymmetry": 0.01}, "C13": {"Vzz_1e21_V_per_m2": 2.85, "asymmetry": 0.14}, "C14": {"Vzz_1e21_V_per_m2": 2.48, "asymmetry": 0.25}, "C15": {"Vzz_1e21_V_per_m2": 2.54, "asymmetry": 0.24}, "C16": {"Vzz_1e21_V_per_m2": -3.58, "asymmetry": 0.69}, "H1": {"Vzz_1e21_V_per_m2": 2.97, "asymmetry": 0.04, "isotope": "2H", "quadrupole_coupling_size_MHz": 0.205, "highest_NQR_line_MHz": 0.156}, "H2": {"Vzz_1e21_V_per_m2": 2.86, "asymmetry": 0.06, "isotope": "2H", "quadrupole_coupling_size_MHz": 0.198, "highest_NQR_line_MHz": 0.151}, "H3": {"Vzz_1e21_V_per_m2": 2.83, "asymmetry": 0.06, "isotope": "2H", "quadrupole_coupling_size_MHz": 0.195, "highest_NQR_line_MHz": 0.149}, "H4": {"Vzz_1e21_V_per_m2": 2.84, "asymmetry": 0.06, "isotope": "2H", "quadrupole_coupling_size_MHz": 0.197, "highest_NQR_line_MHz": 0.151}, "H5": {"Vzz_1e21_V_per_m2": 2.87, "asymmetry": 0.07, "isotope": "2H", "quadrupole_coupling_size_MHz": 0.198, "highest_NQR_line_MHz": 0.152}, "H6": {"Vzz_1e21_V_per_m2": 2.88, "asymmetry": 0.07, "isotope": "2H", "quadrupole_coupling_size_MHz": 0.199, "highest_NQR_line_MHz": 0.153}, "H7": {"Vzz_1e21_V_per_m2": 2.87, "asymmetry": 0.07, "isotope": "2H", "quadrupole_coupling_size_MHz": 0.198, "highest_NQR_line_MHz": 0.152}, "H8": {"Vzz_1e21_V_per_m2": 2.86, "asymmetry": 0.07, "isotope": "2H", "quadrupole_coupling_size_MHz": 0.198, "highest_NQR_line_MHz": 0.152}, "O": {"Vzz_1e21_V_per_m2": 13.7, "asymmetry": 0.15, "isotope": "17O", "quadrupole_coupling_size_MHz": 8.49, "highest_NQR_line_MHz": 2.54}, "N": {"Vzz_1e21_V_per_m2": -7.97, "asymmetry": 0.09, "isotope": "14N", "quadrupole_coupling_size_MHz": 3.94, "highest_NQR_line_MHz": 3.04}, "Br": {"Vzz_1e21_V_per_m2": 78.6, "asymmetry": 0.06, "isotope": "79Br", "quadrupole_coupling_size_MHz": 587, "highest_NQR_line_MHz": 294}, "Cl": {"Vzz_1e21_V_per_m2": 34.1, "asymmetry": 0.1, "Vzz_axis": "towards a neighbouring C", "isotope": "35Cl", "quadrupole_coupling_size_MHz": 67.4, "highest_NQR_line_MHz": 33.8}, "F1": {"Vzz_1e21_V_per_m2": 27.1, "asymmetry": 0.05}, "F2": {"Vzz_1e21_V_per_m2": 27.2, "asymmetry": 0.06}, "F3": {"Vzz_1e21_V_per_m2": 27.4, "asymmetry": 0.05}}}, "ground_state": {"method": "r²SCAN+rVV10", "program": "dft", "energy_above_hull_meV_per_atom": 292, "magnetic_order": "none"}, "notes_on_the_results": {"notes": ["By Löwdin's projections, Cl's p orbital along the axis of Vzz holds 1.28 electrons, and the two across it 1.93 each on average. These counts move charge from anions to cations, so they compare only between sites with like neighbours, and to about 0.03 electron. In our tests such counts followed large changes of a gradient, but not always those of about 10%.", "Where the asymmetry is near 1, Vzz's sign and axis say little."]}, "run_times": {"this_property": ["r²SCAN+rVV10 single point with electric field gradients (62 atoms, 60 k-points): 37 s on 16 vCPUs (Intel Xeon).", "r²SCAN+rVV10 single point (62 atoms, 60 k-points): 58 s on 16 vCPUs (Intel Xeon).", "Together these used 25 vCPU-minutes."]}}